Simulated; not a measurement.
{"formula": "CaNi2Al", "space_group": "Pmmn", "property": "electric field gradients and quadrupole couplings", "method": {"name": "r²SCAN", "program": "our DFT code", "known_error": "In our tests on 74 crystals, 83 quadrupole couplings of various elements lay typically 10% from the measured ones, and within 25% four times in five, though small ones can be far off."}, "notes": ["The gradients are for atoms at rest. Vzz is the tensor's principal value of largest size. A coupling is the size of eQVzz/h, for the isotope's tabulated quadrupole moment Q (Stone, IAEA, INDC(NDS)-0833, 2021).", "The gradient at Ni is less sure than the known error says. In our repeats of gradients over 0.3 × 10²¹ V/m² that passed our other checks, our DFT code's and VASP's sizes differed by over a quarter at 17 of 48 sites of Ni and 12 of 44 of Ir, against 4% of all others."], "caution": "Some of these results are doubtful; see the notes after them.", "values": {"sites": {"Ca": {"Vzz_1e21_V_per_m2": -3.8, "asymmetry": 0.4, "isotope": "43Ca", "quadrupole_coupling_size_MHz": 3.75, "highest_NQR_line_MHz": 0.79}, "Ni": {"Vzz_1e21_V_per_m2": 3.22, "asymmetry": 0.61, "isotope": "61Ni", "quadrupole_coupling_size_MHz": 12.6, "highest_NQR_line_MHz": 6.69}, "Al": {"Vzz_1e21_V_per_m2": 3.51, "asymmetry": 0.27, "Vzz_axis": "along c", "isotope": "27Al", "quadrupole_coupling_size_MHz": 12.5, "highest_NQR_line_MHz": 3.68}}}, "structure": {"origin_choice": 2, "cell": {"a": 4.079, "b": 6.476, "c": 5.417}, "sites": [["Ca", "2a", 0.25, 0.25, 0.1342], ["Ni", "4e", 0.25, 0.061, 0.6122], ["Al", "2b", 0.25, 0.75, 0.3684]], "relaxed_in": "r²SCAN", "starting_structure": "a calculated one from the Alexandria database"}, "ground_state": {"method": "r²SCAN", "program": "our DFT code", "energy_above_hull_meV_per_atom": 52, "magnetic_order": "none"}, "notes_on_the_results": {"notes": ["By Löwdin's projections, Al's p orbital along the axis of Vzz holds 0.87 electrons, and the two across it 0.91 each on average. These counts move charge from anions to cations, so they compare only between sites with like neighbours, and to about 0.03 electron. In our tests an imbalance of under 0.2 electron followed the gradient poorly.", "At Ca and Ni, a coarser mesh of k-points may change the gradient by up to a quarter, or by 0.04 × 10²¹ V/m² where it is small.", "The remaining notes are on the crystal's structure and ground state.", "Another structure of this formula, one from Alexandria in space group P6_3/mmc, lies 11 meV per atom below the crystal."]}, "run_times": {"this_property": ["Our DFT code, r²SCAN single point with electric field gradients, 2 runs (8 atoms): 14 s (1,232 k-points) and 29 s (2,772 k-points) on 16 vCPUs (Intel Xeon).", "Our DFT code, r²SCAN single point (8 atoms, 630 k-points): 24 s on 4 vCPUs (AMD EPYC).", "Together these used 13 vCPU-minutes."]}}